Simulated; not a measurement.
{"formula": "Sr2MnAlTe5", "space_group": "Cmc2_1", "property": "orbital make-up of the electronic states", "method": {"name": "r²SCAN+rVV10, with Löwdin's projections of the states", "program": "our DFT code", "known_error": "In our tests on 61 crystals, our DFT code and VASP agreed within 0.05 eV on a centre and 1 point on a share nine times in ten, but another choice of orbitals often changes a share by 10 to 60% of itself, and typically moves a centre by 0.1 eV, or by 0.3 for an early metal's d and 0.7 for a metal's p."}, "notes": ["Our DFT code projects the states on free atoms' orbitals, made orthogonal by Löwdin's method, and our own script averages over energy, so counts and shares are approximate.", "A shell's centre is the mean energy of the middle 80% of its filled states, over all its element's atoms, and its marks are the means around their 10% and 90% points. Its count includes its share of the bonds, so a formally empty shell has one too.", "Energies are from the Fermi level, and states are counted down to −12 eV, or −17 for Al 3p, Te 5s and Te 5p. A shell may have gaps between its marks, so its centre is a mean and needn't be a level. Weight in a distant band can pull a mark far out, and the centre too.", "Densities of states are of both spins, and are converged to about 5%, except beside narrow peaks and in dips. Those at the Fermi level are averaged over about 0.1 eV, so beside a steep edge they take in its tail.", "The rest of the states lies in shells that aren't named, such as most elements' outer s, or in no orbital, as between the atoms. Most metals' empty p shells aren't projected on, so their neighbours' counts and shares take in part of that weight.", "The empty d shell of Sr is projected on for the shares, and not for the counts.", "The d shell of Sr is wide enough to take in part of the neighbours' states, so its weight at the Fermi level can be too high.", "These states are calculated without spin–orbit coupling, which would split Te 5p.", "The remaining notes are on the crystal's structure and ground state.", "r²SCAN+rVV10 can give a metal moments that are too large, or that the real one lacks, and can choose the wrong order."], "caution": "The crystal's structure or ground state is in some doubt; see the notes after the results.", "structure": {"cell": {"a": 4.263, "b": 20.114, "c": 13.399}, "sites": [["Sr", "4a", 0, 0.1081, 0], ["Sr", "4a", 0, 0.1199, 0.3616], ["Mn", "4a", 0, 0.2274, 0.6272], ["Al", "4a", 0, 0.4278, 0.2135], ["Te", "4a", 0, 0.0503, 0.6025], ["Te", "4a", 0, 0.2754, 0.9898], ["Te", "4a", 0, 0.2999, 0.2595], ["Te", "4a", 0, 0.3609, 0.675], ["Te", "4a", 0, 0.4898, 0.3808]], "relaxed_in": "r²SCAN+rVV10", "starting_structure": "a calculated one from the Alexandria database"}, "values": {"filled_shells": {"Mn 3d": {"electrons_per_atom": 5.4, "centre_eV": -3.29, "lower_mark_eV": -4.0, "upper_mark_eV": -1.5}, "Al 3p": {"electrons_per_atom": 1.9, "centre_eV": null, "lower_mark_eV": null, "upper_mark_eV": -1.7}, "Te 5s": {"electrons_per_atom": 1.8, "centre_eV": -10.67, "lower_mark_eV": -11.5, "upper_mark_eV": -8.3}, "Te 5p": {"electrons_per_atom": 4.9, "centre_eV": -2.13, "lower_mark_eV": -4.1, "upper_mark_eV": -0.7}}, "states_at_the_fermi_level_per_eV_per_atom": 0.21, "mean_states_per_eV_per_atom_in_ranges_from_the_fermi_level": {"−1.5 to 0 eV": 0.73, "−0.3 to 0 eV": 0.37, "0 to 0.3 eV": 0.13, "0 to 1.5 eV": 0.076}, "shares_at_the_fermi_level_percent": {"Te 5p": 79, "Mn 3d": 11, "Sr 4d": 5, "Te 5s": 1, "Al 3p": 1, "the rest": 3}, "states_at_the_fermi_level_per_eV_per_atom_of_its_element": {"Sr 4d": 0.043, "Mn 3d": 0.2, "Al 3p": 0.018, "Te 5s": 0.005, "Te 5p": 0.3}}, "ground_state": {"method": "r²SCAN+rVV10", "program": "our DFT code", "energy_above_hull_meV_per_atom": 73, "magnetic_order": "ferromagnetic", "kind_of_order_is_decided_in_this_method": false}, "notes_on_the_results": {"notes": ["Part of Al 3p lies far down, among the s bands, which pull its lower mark down to −11.0 eV, and can pull its centre too, which comes out at −5.12 eV, so neither is given as a value.", "Within 1.5 eV of the Fermi level the density of states, per eV and atom and averaged over about 0.1 eV, is highest (1.20) at −1.30 eV. Unaveraged, it is under 0.002, as in a gap or a very light band, from about +0.83 to +1.43 eV.", "The remaining notes are on the crystal's structure and ground state.", "The magnetic order is undecided, since the lowest states are too close to rank with confidence."]}, "run_times": {"this_property": ["Our DFT code, r²SCAN+rVV10 single point with density of states, 2 runs (18 atoms, 243 k-points, 1,280-point k-mesh for the density of states, spin-polarised): 20 min each on 16 vCPUs (AMD EPYC).", "Of these, the runs added for the analysis of the shells (methods run: r²SCAN+rVV10) used 5.4 vCPU-hours.", "Of these, the runs added for the analysis of the Fermi level (methods run: r²SCAN+rVV10) used 5.4 vCPU-hours.", "A calculation may also rest on runs that weren't added for it."]}}